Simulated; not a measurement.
{"film": "amorphous InGaZnO₄", "defect": "one F in place of an O", "series": "F atoms in place of O in amorphous InGaZnO₄, from site to site", "method": "Plane-wave PAW DFT in our DFT code, at the one k-point (¼, ¼, ¼) and at the film's own fixed lattice. r²SCAN found the structures, with the middle of a smooth cutoff at 330 eV in the searches and then at 540 eV. HSE06, DD-PBE0 and HISS are single points at those structures, at 510 eV. DD-PBE0 has 1/ε∞ = 0.276 of exact exchange, by the film's calculated ε∞, and HISS is a double range-separated hybrid. An even number of electrons was relaxed without spin, and then tested for a lower magnetic state in r²SCAN, but not in the hybrids. \"HSE06, relaxed\" is no single point, but has each structure converged again in HSE06. At each charge DFT relaxed starting structures about the site. Where a first round of those gave a form of the wanted sort, with an even number of electrons, a learned potential proposed more. The lowest form of that sort was taken, which needn't be the lowest in the cell. Where hops were searched, it then settled, step by step, into any lower minimum that it reaches with its charge kept, either over less than 0.2 eV or, if that minimum is no hop away, by a way no higher than its lowest hop. The film wasn't annealed about it. At +1 it's the ion F⁻ at the chosen O's site, or within 2.5 Å of it. At −1, r²SCAN searched for a form that traps two further electrons on metals, of which one lies within 4.2 Å of that site or of the ion. Where there is none, or the level (+1/−1) lies over the conduction edge, it's a shallow donor as far as this search shows, and any such trap is at most metastable. Its starts had the ion at or beside its site, so that form and level are for an ion that has had no time to diffuse away. Parting into a neutral vacancy and a distant ion is often lower, and is estimated apart, where both were calculated. That adds the vacancy's formation energy to that of the added ion that is its cell's lowest in r²SCAN, with no interaction or barrier. Charge 0 wasn't searched, since all three traps of one electron that we tested gave it to the band in a larger cell. A formation energy has the Fermi level at the same method's conduction edge, counts F from ½F₂ and O from ½O₂ at rest, and has Kumagai and Oba's correction for a charge's images. A level (q/q′) is the Fermi level at which those charges' lowest forms tie. Unless they say otherwise, levels are counted from the same method's conduction edge in the perfect cell, with its atoms at rest, so a positive one is in the band. The valence edge is that cell's highest filled level, and a level under it means that the holes would rather be in the band. Two charges' forms may lie at different places, and what is calculated from both then includes the energy of that move. The edges are from a 2×2×2 mesh through Γ. Electrons that spread over more than a quarter of the atoms are the band's, and give no value. Atoms' charges and spins, lengths and harmonic wavenumbers are r²SCAN's, the last with all but the defect's own atoms held. A free energy adds the ideal gases, those atoms' modes and an O₂'s spin states, less the chosen O's three modes for each O of the film that those atoms include or replace, and no other change in the film's vibrations or edges. To see whether the glass itself had relaxed, each of r²SCAN's forms was undone and relaxed, which can miss a gain. A form one hop away wasn't, and may include one. It's the end of a hop that was recorded, and others may end lower. In, Ga and Zn count as bonded to O, F or N within 2.65, 2.35 and 2.5 Å, and to Cl within 0.35 more. Two anions are bonded within 2.1 Å, or 2.3 with Cl. A metal's count of O leaves out an added O₂. Its bond to O is broken or made if it passes that length by 0.15 Å on both sides. Coordinates are in Å from the middle of the defect's anions, or from the O that has most of a lone hole, as are a form's distances to the chosen site and to other forms. The film's change leaves out any atom that is added or taken out, with its bonds.", "film's_making": "The film is modelled by 8 cubic, periodic and stoichiometric cells of 168 atoms, with no surface and no hydrogen of their own. A learned potential cooled each from a melt, at 10 K/ps from 1,900 to 700 K, at no pressure. r²SCAN relaxed the cells to zero pressure, though a cube keeps a shear stress of about 1 GPa, and aged them: it put a vacancy (neutral, and +2) or a proton at each O, or a hydride beside each metal atom, relaxed, undid that and relaxed again, and kept any form that was over 0.04 eV lower with no O–O or metal–metal bond. A wider search can still find lower ones. A sputtered or ALD film isn't made so, and its structure may differ.", "known_errors": "At 30 sites of ten such defects in three compositions, r²SCAN's search was repeated with up to twice the starts and other random shakes. Of their 55 forms, 51 kept their energy within 0.05 eV. The other four differed by 0.3 to 0.5 eV (20 to 35% of r²SCAN's mean gap), two each way, so a search can miss a lower form. The two that fell were among the five traps beside F or Cl, so the level (+1/−1) may well be too high, there by 0.15 eV. In cells four times as large, relaxed again in r²SCAN at the lower cutoff and with no new search, 55 formation energies moved by 0.13 eV, and 39 levels by 0.12 (root mean squares; both about 9% of that gap). Those of charged added O, of two holes and of two trapped electrons moved by up to 0.5. At the same structures, 16 r²SCAN levels differed in VASP by 0.04 eV, and 47 formation energies by 0.08 (root mean squares; 3 and 6% of that gap). From each method's conduction edge, 27 two-electron levels of added O, and of N, F or Cl in an O's place, lay on average 0.60 eV higher in r²SCAN than in the RPA with G₀W₀'s edge, and 0.42 higher in HSE06 (20 and 14% of G₀W₀'s gap). DD-PBE0's and HISS's differed from the RPA's by 2 and 4% of it (root mean squares).", "lab_check": "No energy or level of this defect in an amorphous film was compared with a measurement, so those and their trends with composition are unchecked. In crystals, the enthalpies of making ZnF₂ and GaF₃ from their metals' oxides and F₂, with O₂ given off, were compared with measured ones, at 298 K and with r²SCAN's harmonic modes. HSE06's were 2.5% off (0.05 eV for each F; a root mean square), within our bar of 0.2 eV, r²SCAN's and DD-PBE0's 3%, and HISS's 6%. In crystalline In₂O₃ and ZnO, r²SCAN's search found no form that traps further electrons. That agrees with measured films of In₂O₃ and (Mg,Zn)O, in which F is a shallow donor, though most of their F gives no carrier. HSE06's gap of amorphous InGaZnO₄ is 21% under measured ones, and DD-PBE0's and HISS's are 8 to 9% over.", "cell": {"atoms": "In24 Ga24 Zn24 O96", "side_Å": 12.92, "film's_density_g/cm³": 5.84}, "site": "cell 8, site 155 (In3Zn), an O that was chosen at random, apart from its cell's others", "that_O_in_the_perfect_film": {"its_metals_(and_how_many_O_each_has)": "In at 2.06 Å (4 O), Zn at 2.16 Å (5 O), In at 2.21 Å (6 O), In at 2.24 Å (6 O)", "Bader_charge_e": -1.27, "electron's_potential_energy_over_the_mean_at_O_eV": 0.2, "atoms_within_3.5_Å_of_it_xyz": "O 0.00 0.00 0.00; In 1.61 -1.28 -0.14; Zn -0.53 0.45 2.05; In -0.59 0.91 -1.93; In -1.97 -1.06 -0.01; O -1.33 -1.11 -2.18; O 1.26 -0.44 2.46; O -2.46 1.04 -0.93; O -0.69 -2.73 -0.28; O -1.20 2.24 1.58; Zn 0.49 2.84 0.87; O -0.12 2.82 -1.06; O -2.36 -0.51 2.00; O 3.17 -0.17 -1.07; O 2.25 2.05 1.50; O 1.09 0.55 -3.21"}, "cell's_gap_eV": {"r²SCAN": 1.45, "HSE06": 2.57, "DD-PBE0": 3.51, "HISS": 3.45, "HSE06, relaxed": 2.63}, "calculated_static_permittivity_in_the_correction": 13.1, "charges": [{"charge": "+1", "starting_structures": "23", "it_is": "a fluoride ion", "its_anions": [{"atom": "F", "its_metals_(and_how_many_O_each_has)": "In at 2.13 Å (4 O), In at 2.28 Å (5 O), In at 2.45 Å (5 O)", "Bader_charge_e": -0.8}], "from_the_chosen_site_Å": 0.2, "film's_change": {"furthest_move": "O by 0.25 Å"}, "atoms_within_3.5_Å_xyz": "F 0.00 0.00 0.00; In 1.53 -1.49 -0.01; In -0.82 0.89 -1.94; In -2.16 -1.14 0.11; Zn -0.76 0.42 2.38; O -0.65 -2.66 -0.07; O -1.46 -1.18 -2.01; O 1.01 -0.52 2.50; O -2.57 0.92 -0.77; O -0.26 2.70 -0.95; Zn 0.35 2.77 0.99; O -1.33 2.14 1.72; O 2.97 -0.26 -0.93; O 0.93 0.47 -3.10; O 2.09 1.95 1.60; O -2.46 -0.59 2.10", "its_own_atoms'_wavenumbers_cm⁻¹": [380, 262, 209], "formation_energy_eV": {"r²SCAN": -1.15, "HSE06": -0.92, "DD-PBE0": -0.53, "HISS": -0.6, "HSE06, relaxed": -0.9}, "of_which_the_images'_correction_in_r²SCAN_eV": 0.12, "to_add_for_a_free_energy_eV": {"against": "1 bar of F₂ and 0.2 bar of O₂", "100 °C": -0.06, "250 °C": -0.09, "400 °C": -0.12}}, {"charge": "−1", "starting_structures": "47, of which 36 shared their charge with a band, or had no bond to hold it", "it_is": "a fluoride ion, with two electrons trapped near it", "its_anions": [{"atom": "F", "its_metals_(and_how_many_O_each_has)": "In at 2.26 Å (5 O), In at 2.27 Å (3 O), In at 2.43 Å (5 O)", "Bader_charge_e": -0.81}], "trapped_electrons": {"of_the_highest_filled_level": "Ga with 3 O has 23% (and gains 0.69 e), In with 3 O has 14% (and gains 0.40 e)", "closest_of_those_metals": "Ga–In at 2.75 Å, against 3.47 in the perfect film"}, "from_the_chosen_site_Å": 0.33, "film's_change": {"furthest_move": "O by 1.99 Å", "move_over_0.5_Å": "2 O, 1 In and 1 Ga", "bonds_broken": "1 Ga–O", "bonds_made": "1 Ga–O and 1 Zn–O"}, "atoms_within_3.5_Å_xyz": "F 0.00 0.00 0.00; In -0.85 1.01 -1.84; In 2.02 -0.97 -0.36; In -2.22 -0.96 0.24; O -1.53 -1.02 -1.97; Zn -0.83 0.63 2.54; O -1.07 -2.65 -0.04; O 0.84 -0.33 2.75; O -2.62 1.06 -0.68; O -0.33 2.84 -0.84; Zn 0.23 2.97 1.12; O 3.06 -0.02 1.13; O 0.87 0.67 -3.07; O -1.46 2.31 1.81; Ga -0.56 -2.64 -1.89; O 1.31 -2.35 -1.96; O -2.57 -0.39 2.22", "its_own_atoms'_wavenumbers_cm⁻¹": [313, 221, 210], "trapped_electrons'_Kohn–Sham_level_from_the_conduction_edge_eV": {"r²SCAN": -0.19, "HSE06": -0.74, "DD-PBE0": -1.58, "HISS": -1.23, "HSE06, relaxed": -0.88}, "formation_energy_eV": {"r²SCAN": 1.94, "HSE06": 1.77, "DD-PBE0": 1.39, "HISS": 1.55, "HSE06, relaxed": 1.73}, "of_which_the_images'_correction_in_r²SCAN_eV": 0.09, "to_add_for_a_free_energy_eV": {"against": "1 bar of F₂ and 0.2 bar of O₂", "100 °C": -0.07}}], "between_the_charges'_forms_in_r²SCAN_Å": {"+1 and −1": 0.2}, "levels_from_the_conduction_edge_eV": {"(+1/−1)": {"r²SCAN": 1.54, "HSE06": 1.35, "DD-PBE0": 0.96, "HISS": 1.07, "HSE06, relaxed": 1.31}}, "stablest_of_these_charges_at_the_conduction_edge,_before_any_hop": {"r²SCAN": "+1", "HSE06": "+1", "DD-PBE0": "+1", "HISS": "+1", "HSE06, relaxed": "+1"}, "those_methods_agree_on_it": true, "formation_energy_of_this_site's_bare_vacancy,_before_any_settling_elsewhere,_by_charge_eV": {"+2": {"r²SCAN": 3.88, "HSE06": 4.16, "DD-PBE0": 5.03, "HISS": 5.28, "HSE06, relaxed": 4.21}, "0": {"r²SCAN": 3.43, "HSE06": 3.13, "DD-PBE0": 3.19, "HISS": 3.52, "HSE06, relaxed": 3.12}}, "energy_of_filling_it_from_½F₂,_with_electrons_at_the_conduction_edge_eV": {"from charge 0 to +1": {"r²SCAN": -4.57, "HSE06": -4.05, "DD-PBE0": -3.72, "HISS": -4.12, "HSE06, relaxed": -4.02}, "from charge +2 to +1": {"r²SCAN": -5.03, "HSE06": -5.08, "DD-PBE0": -5.56, "HISS": -5.88, "HSE06, relaxed": -5.11}}, "if_it_parts_into_that_vacancy_and_a_distant_ion": {"added_ions_compared_in_this_cell": 4, "formation_energy_of_the_lowest_at_−1_eV": {"r²SCAN": -3.44, "HSE06": -3.54, "DD-PBE0": -4.01, "HISS": -4.3, "HSE06, relaxed": -3.57}, "its_sum_with_the_neutral_vacancy's_eV": {"r²SCAN": -0.02, "HSE06": -0.41, "DD-PBE0": -0.82, "HISS": -0.78, "HSE06, relaxed": -0.44}, "that_sum_over_the_searched_form_at_−1_eV": {"r²SCAN": -1.96, "HSE06": -2.18, "DD-PBE0": -2.21, "HISS": -2.33, "HSE06, relaxed": -2.17}, "level_(+1/−1)_with_that_sum,_from_the_conduction_edge_eV": {"r²SCAN": 0.56, "HSE06": 0.26, "DD-PBE0": -0.15, "HISS": -0.09, "HSE06, relaxed": 0.23}}, "notes": ["At charge −1, in r²SCAN, the highest filled level lies over the conduction edge or within 0.3 eV of it, so in a larger cell the band may take its electrons.", "At charge −1, the film doesn't go back once the defect is undone, but in r²SCAN stays 0.27 eV over where it began.", "In r²SCAN, HSE06, DD-PBE0, HISS and relaxed HSE06 it's a shallow donor here, unless the ion can leave its site behind, and this form at −1 is at most metastable."], "note_on_the_runs": "A run of rough relaxations has up to four, with the time of all and the steps of the longest.", "run_times": ["rough r²SCAN relaxations of a search, in our DFT code, 29 runs (168 atoms): 87 to 4,018 s each on 4 vCPUs (AMD EPYC, Intel Xeon).", "relaxations with a learned potential, and not DFT (168 atoms): 6 s on one shared H100.", "r²SCAN relaxation and single point, in our DFT code, 3 runs (168 atoms): 276 to 715 s each on 8 vCPUs (Intel Xeon).", "single points in HSE06, DD-PBE0, HISS, with the search for lower states, in our DFT code, 2 runs (168 atoms): 47 to 53 s each on one H100.", "HSE06 relaxation and single point, in our DFT code, 2 runs (168 atoms): 23 to 24 s each on one H100.", "r²SCAN force constants by finite differences, in our DFT code, 3 runs (168 atoms): 275 to 629 s each on 8 vCPUs (AMD EPYC, Intel Xeon).", "the molecule F₂ in each method, with its modes, in our DFT code (2 atoms): 120 s on 8 vCPUs (AMD EPYC).", "the molecule O₂ in each method, in our DFT code (2 atoms): 231 s on 8 vCPUs (AMD EPYC).", "rough r²SCAN relaxations of a search, in our DFT code (168 atoms): 45 s on 8 vCPUs (AMD EPYC).", "r²SCAN relaxation and single point, in our DFT code (168 atoms): 18 s on one H100.", "single points in HSE06, DD-PBE0, HISS, with the search for lower states, in our DFT code (168 atoms): 57 s on one H200.", "HSE06 relaxation and single point, in our DFT code (168 atoms): 29 s on one H200.", "single points in r²SCAN, HSE06, DD-PBE0, HISS, with the search for lower states, in our DFT code (168 atoms): 133 s on one H100.", "single points in HSE06, with the search for lower states, in our DFT code (168 atoms): 36 s on one H200."]}